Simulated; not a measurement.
{"material": "amorphous SiO₂/largely crystalline HfO₂ with an oxide layer of 50% Al and 50% Zr", "family": "dipole layers between amorphous silica and largely crystalline hafnia", "design": {"dopant": "Al", "codopant": "Zr", "share": 50}, "added_cations_1e14_per_cm2": {"Al": 3.63, "Zr": 3.63}, "method": "Learned potentials made this structure. NEP89 quenched the two films, and PET-MAD relaxed them, and then, with every mass set to 25 u, melted the middle of the stack at 5000 K, held it at 3200 K for 4.5 ps, cooled it to 1400 K in 9 ps and then to 100 K, and relaxed it. r²SCAN at 500 eV (PAW, Γ point, dipole correction) then relaxed it for up to 12 steps, towards 0.12 eV/Å. Atoms tagged 0 stayed where the potentials put them, and those tagged 2 moved as one body. The undoped stacks' and crystalline oxides' values were calculated beforehand in the DFT code, with the same PAW files. A threshold shift is the vacuum step of a blank, which is the same stack with a layer of HfO₂, less this stack's.", "check_against_measurements": "This method missed its check: for six elements, differences between mean shifts were 0.32 V off, where 0.25 was allowed and predicting no change gives 0.44. That supports a large change's direction, and not its size. The other quantities are unchecked. Measured with Al alone, in other stacks: +40 mV for each 10¹⁴/cm² (Suarez-Segovia et al., IEEE Electron Device Letters), and +0.12 V for 0.56 nm of its oxide (Zheng et al., IEEE Transactions on Electron Devices, 2022). No measured shift was compared for Zr.", "limits": "There is no silicon channel, gate metal or fixed charge, and the layer was put at the interface by hand. The potentials have no explicit long-range electrostatics. PET-MAD's energies favour large dipoles more than r²SCAN's do, so it probably exaggerates differences between layers. The slab's free faces can set its gap. The melt's height is fixed by an assumed volume for each oxide, which the added thickness mostly repeats.", "note": "This is one small glass. Its step scatters from glass to glass by 0.6 to 1.2 V, depending on the layer, so only the mean of many is a prediction. A state's shares are as the DFT code divides it among the atoms, and another division would give other shares.", "zero_of_the_shifts": "The blank only adds HfO₂ to HfO₂, which should shift nothing, yet its vacuum step lies 0.26 ± 0.05 V from that of the stack with no layer, for an unknown cause. So the zero of these shifts is unsure by about that much, and those from the blank were mostly more negative than the measured ones.", "threshold_shift_of_all_cells_V": {"mean": 0.092, "standard_error": 0.076, "cells": 128, "mean_from_the_stack_with_no_layer": 0.357}, "r2SCAN": {"vacuum_step_hafnia_less_silica_eV": -0.602, "slab_gap_eV": 3.706, "highest_filled_state_shares": {"O": 0.96, "Si": 0.01, "Hf": 0.02, "Zr": 0.01, "Al": 0.0}, "lowest_empty_state_shares": {"O": 0.53, "Si": 0.44, "Hf": 0.0, "Zr": 0.02, "Al": 0.01}, "threshold_shift_V": -0.787, "largest_force_left_eV_per_angstrom": 0.31, "dopants": {"Al": {"effective_coordination_number": 4.1, "oxygen_bond_angstrom": 1.791, "share_of_its_oxygens_on_Si": 0.56, "share_of_its_oxygens_on_Hf": 0.38}, "Zr": {"effective_coordination_number": 5.5, "oxygen_bond_angstrom": 2.087, "share_of_its_oxygens_on_Si": 0.36, "share_of_its_oxygens_on_Hf": 0.59}}, "Si_O_Si_bridges": 38, "oxygens_on_one_Si": 19, "O_O_bonds": 0}, "structure_from_the_learned_potentials": {"cell_angstrom": [10.5, 10.5, 29.0], "elements": "O O O Si O O Si Si O O O O O O Si O O Si Si O O O Si O O Si Si Si Si O O O Si Si O O O O O O O O O Si O Si O O O O O O Si Si Si O Si O Si O Si O O Si O Si Si O O O O O O O Hf O O O Hf O O O Hf O O O O Hf Hf Hf O Hf Hf Hf O Hf Hf O Hf O Hf Hf O O O Hf Hf O O O O O Hf O O O Hf O O O Hf Hf O Hf O Hf Hf O O O O O O O O O Hf O O O O O O O O Zr Al Zr O O Zr O O O Zr O O O O Al O O Al Al O O", "tags": "0010101110110011100001100000111101010111100011001100110001111111000011002121222112111212221121211121112122122111121222122221211111122211222212121111111111111111111111", "positions_angstrom": [[1.993, 1.491, 8.985], [4.124, 2.274, 7.588], [2.987, 10.363, 14.555], [9.264, 4.665, 6.064], [9.192, 8.87, 10.107], [5.684, 2.677, 5.557], [4.814, 9.545, 9.571], [5.167, 3.063, 13.32], [8.955, 9.596, 12.654], [8.797, 4.752, 7.618], [2.012, 5.836, 11.62], [1.229, 8.032, 10.292], [2.145, 7.383, 8.048], [10.11, 0.345, 8.74], [6.296, 4.505, 10.96], [2.226, 8.308, 12.624], [2.806, 3.728, 9.957], [0.971, 0.713, 7.978], [4.201, 2.12, 5.982], [4.209, 0.537, 5.62], [8.827, 8.846, 6.073], [5.338, 1.413, 13.249], [8.714, 10.246, 9.367], [0.707, 1.694, 6.695], [6.186, 9.282, 6.053], [2.077, 8.446, 6.815], [9.853, 7.606, 6.383], [4.667, 9.713, 6.441], [6.082, 0.663, 14.502], [5.367, 7.999, 12.56], [5.315, 3.465, 11.693], [6.563, 4.385, 9.367], [0.854, 7.152, 9.013], [9.265, 3.489, 11.315], [7.365, 2.613, 7.687], [5.64, 5.958, 11.095], [4.688, 10.034, 8.029], [5.794, 8.315, 9.863], [9.077, 2.226, 12.24], [0.81, 5.579, 9.393], [3.811, 2.626, 17.607], [10.065, 7.369, 8.01], [2.804, 2.816, 5.409], [7.881, 3.848, 8.605], [4.072, 10.057, 10.837], [0.023, 4.984, 14.842], [1.689, 9.894, 7.42], [1.978, 3.761, 7.686], [3.801, 3.233, 14.14], [7.829, 4.518, 11.714], [3.549, 8.567, 6.14], [7.71, 10.076, 8.077], [6.134, 7.466, 11.269], [1.556, 4.68, 10.534], [2.926, 2.761, 8.555], [8.186, 3.61, 5.391], [1.425, 3.113, 6.301], [7.881, 0.516, 10.519], [1.319, 7.318, 11.772], [0.42, 10.178, 14.536], [9.067, 8.338, 11.642], [9.427, 4.822, 13.651], [5.666, 9.612, 14.293], [1.696, 10.258, 15.538], [9.304, 6.249, 5.647], [7.235, 2.443, 6.065], [7.643, 9.903, 6.466], [7.726, 0.898, 5.774], [8.869, 3.287, 9.751], [0.333, 3.889, 11.267], [0.268, 4.088, 5.73], [0.856, 7.983, 5.832], [8.369, 4.874, 23.557], [9.465, 8.324, 19.943], [1.825, 3.121, 23.181], [9.499, 4.946, 19.963], [8.367, 1.374, 23.553], [0.354, 10.122, 21.796], [9.74, 8.371, 22.082], [1.638, 1.114, 16.428], [9.324, 1.168, 16.28], [0.352, 3.123, 21.794], [7.993, 6.732, 16.34], [9.443, 1.415, 19.889], [1.679, 1.234, 19.268], [3.076, 10.129, 21.598], [6.349, 3.29, 18.148], [1.826, 10.122, 23.183], [1.826, 6.62, 23.177], [7.076, 6.622, 23.185], [6.841, 10.114, 17.858], [2.783, 3.043, 19.297], [4.492, 8.374, 22.079], [8.183, 10.136, 19.44], [3.12, 8.374, 23.549], [5.512, 8.471, 18.079], [0.122, 8.285, 18.061], [9.253, 6.685, 18.071], [7.072, 3.121, 23.182], [7.147, 6.466, 14.392], [7.99, 6.608, 19.639], [0.102, 4.886, 18.257], [0.677, 1.373, 23.609], [6.948, 4.875, 20.062], [3.12, 4.871, 23.547], [9.74, 1.372, 22.082], [0.036, 1.588, 17.863], [5.929, 8.376, 23.609], [5.602, 3.121, 21.791], [4.243, 4.931, 19.622], [9.315, 3.239, 18.04], [9.872, 10.117, 18.179], [2.962, 10.163, 19.516], [3.078, 6.624, 21.593], [6.661, 6.187, 17.935], [5.604, 6.624, 21.795], [4.487, 1.371, 22.082], [0.679, 4.875, 23.607], [7.65, 0.712, 13.972], [8.328, 10.122, 21.598], [7.075, 10.122, 23.181], [9.738, 4.872, 22.082], [8.37, 8.372, 23.555], [2.838, 6.672, 19.346], [0.679, 8.369, 23.608], [2.592, 6.857, 15.933], [2.68, 3.167, 15.841], [9.522, 5.252, 16.144], [10.229, 7.328, 12.156], [1.035, 6.271, 14.786], [1.611, 8.891, 16.478], [8.326, 6.622, 21.599], [0.354, 6.621, 21.787], [5.928, 4.872, 23.606], [4.196, 1.418, 19.917], [4.239, 10.096, 17.961], [4.491, 4.872, 22.077], [5.926, 1.371, 23.608], [3.073, 3.118, 21.594], [3.118, 1.374, 23.557], [4.224, 8.335, 19.952], [8.324, 3.126, 21.597], [1.692, 8.517, 19.357], [5.606, 10.123, 21.789], [6.313, 7.97, 16.226], [9.099, 10.177, 15.153], [5.771, 4.83, 18.736], [3.799, 9.33, 13.109], [3.887, 7.175, 17.681], [1.717, 4.892, 19.609], [5.545, 1.352, 17.987], [9.112, 8.372, 16.161], [5.815, 1.285, 15.933], [3.155, 5.013, 16.214], [7.974, 3.064, 19.543], [1.316, 6.547, 17.726], [6.93, 1.308, 19.627], [6.923, 8.324, 19.574], [7.703, 7.454, 11.589], [5.756, 7.783, 14.539], [1.326, 3.302, 17.743], [3.97, 7.665, 14.649], [7.704, 4.946, 13.573], [8.293, 0.7, 12.239], [6.44, 3.82, 13.97], [0.918, 3.657, 15.046]]}, "structure_after_r2SCAN": {"cell_angstrom": [10.5, 10.5, 29.0], "elements": "O O O Si O O Si Si O O O O O O Si O O Si Si O O O Si O O Si Si Si Si O O O Si Si O O O O O O O O O Si O Si O O O O O O Si Si Si O Si O Si O Si O O Si O Si Si O O O O O O O Hf O O O Hf O O O Hf O O O O Hf Hf Hf O Hf Hf Hf O Hf Hf O Hf O Hf Hf O O O Hf Hf O O O O O Hf O O O Hf O O O Hf Hf O Hf O Hf Hf O O O O O O O O O Hf O O O O O O O O Zr Al Zr O O Zr O O O Zr O O O O Al O O Al Al O O", "tags": "0010101110110011100001100000111101010111100011001100110001111111000011002121222112111212221121211121112122122111121222122221211111122211222212121111111111111111111111", "positions_angstrom": [[1.993, 1.491, 8.985], [4.124, 2.274, 7.588], [2.83, 10.655, 14.09], [9.264, 4.665, 6.064], [9.274, 8.857, 10.024], [5.684, 2.677, 5.557], [4.938, 9.607, 9.552], [5.362, 3.31, 13.167], [9.04, 9.578, 12.547], [8.797, 4.752, 7.618], [2.078, 5.802, 11.588], [1.306, 8.018, 10.276], [2.145, 7.383, 8.048], [10.11, 0.345, 8.74], [6.403, 4.714, 10.894], [2.452, 8.286, 12.516], [2.849, 3.726, 9.936], [0.971, 0.713, 7.978], [4.201, 2.12, 5.982], [4.209, 0.537, 5.62], [8.827, 8.846, 6.073], [5.639, 1.69, 13.061], [8.729, 10.243, 9.365], [0.707, 1.694, 6.695], [6.186, 9.282, 6.053], [2.077, 8.446, 6.815], [9.853, 7.606, 6.383], [4.667, 9.713, 6.441], [6.186, 0.923, 14.377], [5.816, 8.416, 12.483], [5.406, 3.659, 11.548], [6.633, 4.586, 9.3], [0.854, 7.152, 9.013], [9.287, 3.508, 11.272], [7.365, 2.613, 7.687], [5.718, 6.147, 11.145], [4.688, 10.034, 8.029], [5.95, 8.404, 9.807], [9.05, 2.291, 12.246], [0.825, 5.577, 9.382], [4.169, 3.055, 17.402], [10.065, 7.369, 8.01], [2.804, 2.816, 5.409], [7.881, 3.848, 8.605], [4.186, 10.131, 10.802], [0.274, 5.247, 14.634], [1.689, 9.894, 7.42], [1.978, 3.761, 7.686], [3.977, 3.443, 13.95], [7.954, 4.651, 11.607], [3.549, 8.567, 6.14], [7.71, 10.076, 8.077], [6.363, 7.612, 11.218], [1.59, 4.669, 10.506], [2.926, 2.761, 8.555], [8.186, 3.61, 5.391], [1.425, 3.113, 6.301], [7.931, 0.506, 10.538], [1.452, 7.309, 11.763], [0.221, 10.65, 14.665], [9.215, 8.343, 11.573], [9.616, 5.012, 13.517], [5.507, 9.963, 14.316], [1.711, 10.642, 15.272], [9.304, 6.249, 5.647], [7.235, 2.443, 6.065], [7.643, 9.903, 6.466], [7.726, 0.898, 5.774], [8.846, 3.234, 9.73], [0.37, 3.842, 11.193], [0.268, 4.088, 5.73], [0.856, 7.983, 5.832], [8.788, 5.36, 23.308], [9.86, 8.843, 19.659], [2.243, 3.608, 22.932], [9.895, 5.468, 19.788], [8.785, 1.861, 23.304], [0.772, 10.609, 21.547], [10.158, 8.858, 21.833], [1.909, 1.479, 16.21], [9.452, 1.963, 16.287], [0.77, 3.61, 21.545], [8.365, 7.092, 16.119], [9.836, 1.832, 19.619], [2.082, 1.683, 19.071], [3.495, 10.616, 21.349], [6.726, 3.776, 17.917], [2.244, 10.609, 22.934], [2.244, 7.107, 22.928], [7.495, 7.108, 22.936], [7.408, 10.593, 17.413], [3.169, 3.501, 19.097], [4.91, 8.86, 21.831], [8.582, 10.594, 19.171], [3.538, 8.86, 23.3], [5.893, 8.909, 17.776], [0.464, 8.697, 17.748], [9.64, 7.05, 17.885], [7.491, 3.608, 22.933], [7.41, 6.738, 14.25], [8.365, 7.086, 19.413], [0.497, 5.361, 18.1], [1.095, 1.859, 23.36], [7.333, 5.35, 19.823], [3.538, 5.358, 23.299], [10.158, 1.859, 21.833], [0.386, 2.095, 17.678], [6.347, 8.862, 23.361], [6.02, 3.607, 21.543], [4.642, 5.412, 19.397], [9.71, 3.782, 17.943], [10.17, 10.57, 17.733], [3.363, 10.623, 19.277], [3.497, 7.11, 21.345], [7.003, 6.684, 17.717], [6.023, 7.11, 21.546], [4.905, 1.858, 21.833], [1.097, 5.361, 23.358], [7.776, 0.692, 14.008], [8.746, 10.609, 21.35], [7.493, 10.609, 22.933], [10.156, 5.359, 21.833], [8.788, 8.859, 23.306], [3.24, 7.171, 19.094], [1.097, 8.856, 23.359], [2.845, 7.156, 15.661], [2.943, 3.486, 15.657], [9.855, 5.625, 15.953], [10.372, 7.365, 12.144], [1.31, 6.524, 14.505], [1.862, 9.242, 16.162], [8.745, 7.109, 21.35], [0.772, 7.108, 21.539], [6.346, 5.358, 23.358], [4.608, 1.9, 19.677], [4.698, 10.559, 17.746], [4.909, 5.358, 21.829], [6.344, 1.858, 23.359], [3.491, 3.604, 21.346], [3.537, 1.86, 23.308], [4.624, 8.791, 19.693], [8.742, 3.612, 21.349], [2.093, 9.021, 19.036], [6.024, 10.61, 21.54], [6.74, 8.446, 15.945], [9.021, 10.723, 15.663], [6.149, 5.312, 18.505], [3.905, 9.506, 12.945], [4.274, 7.623, 17.409], [2.126, 5.374, 19.397], [5.896, 1.854, 17.754], [9.488, 8.686, 16.094], [5.996, 1.733, 15.725], [3.417, 5.351, 16.018], [8.324, 3.522, 19.327], [1.692, 6.997, 17.501], [7.307, 1.727, 19.346], [7.308, 8.843, 19.268], [7.921, 7.358, 11.442], [6.039, 8.125, 14.348], [1.696, 3.737, 17.563], [4.267, 7.83, 14.408], [7.9, 5.199, 13.443], [8.428, 0.683, 12.265], [6.578, 4.144, 13.822], [1.178, 3.94, 14.871]]}, "run_times": ["melt and quench of 2 cells with the learned potential PET-MAD, 64 runs (166 atoms): 2,160 to 4,729 s each on 4 vCPUs (Intel Xeon).", "r²SCAN relaxation, 128 runs (166 atoms): 83 to 837 s each on 16 vCPUs (AMD EPYC, Intel Xeon).", "HSE06 single point, 4 runs (166 atoms): 379 to 714 s each on 16 vCPUs (AMD EPYC, Intel Xeon)."]}